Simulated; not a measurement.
{"formula": "Rb2O2", "space_group": "Immm", "property": "band gap under pressure", "method": {"name": "r²SCAN, from cells of slightly less and more volume with the shape and atoms relaxed, at 0 K", "program": "dft", "known_error": "In our tests of r²SCAN on nine mostly stiff crystals without moments, the gap's dE/d ln V was on average 1.0 eV from the measured one and its dE/dP 7 meV per GPa, though a soft crystal's error per GPa can be many times that."}, "notes": ["The remaining notes are on the crystal's structure and ground state.", "The gap in r²SCAN is typically 20 to 30% too narrow, by our tests."], "structure": {"cell": {"a": 4.178, "b": 5.993, "c": 7.061}, "sites": [["Rb", "4i", 0, 0, 0.2561], ["O", "4g", 0, 0.3744, 0]], "relaxed_in": "r²SCAN", "starting_structure": "a calculated one from the Materials Project"}, "values": {"gap_slope_with_pressure_meV_per_GPa": 80.7, "gap_slope_with_log_volume_eV": -2.38, "least_direct_gap_slope_with_log_volume_eV": -2.7, "hydrostatic_bulk_modulus_GPa": 29.4}, "ground_state": {"method": "r²SCAN", "program": "dft", "energy_above_hull_meV_per_atom": 0, "band_gap_eV": 2.26, "magnetic_order": "none"}, "notes_on_the_results": {"notes": ["With 2% less and more volume (steps of 0.02 in ln V), and the shape and atoms relaxed, the pressure changes by +0.62 and −0.56 GPa, which is a bulk modulus of 29.4 GPa. Each 1% of volume changes a by 0.43%, b by 0.26% and c by 0.31%.", "The r²SCAN gap changes by +47 meV when squeezed and by −48 meV when stretched, so dE/d ln V is −2.38 eV and dE/dP is 80.7 meV per GPa.", "The least direct gap changes by +54 meV when squeezed and by −54 meV when stretched, so its dE/d ln V is −2.70 eV and its dE/dP is 91.7 meV per GPa."]}, "run_times": {"this_property": ["r²SCAN relaxation in a fixed cell, 6 runs (4 atoms, 500 k-points): from 9 s (1 step) to 15 s (4 steps) on 4 vCPUs (AMD EPYC), summing to 67 s.", "r²SCAN single point with band energies, 3 runs (4 atoms, 96 k-points, bands at 67 k-points): 6 to 7 s each on 4 vCPUs (AMD EPYC), summing to 20 s.", "Together these used 5.8 vCPU-minutes."]}}